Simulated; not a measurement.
{"formula": "TlPuV2O8", "space_group": "C2/m", "property": "effective masses", "method": {"name": "r²SCAN without spin–orbit coupling or phonons, as the bare bands' conductivity masses, averaged over each edge's carriers at 300 K", "program": "The DFT code and BoltzTraP2 26.3.1"}, "notes": ["A carrier's mass is the harmonic mean over directions.", "The distance to the next band is the least at one k-point, among the states within 0.1 eV of the edge.", "A density-of-states mass is that of one band with both spins which would hold as many carriers.", "The moments are held in their order, which a real crystal may have lost at 300 K. Another order, even of nearly the same energy, can halve or double a heavy mass.", "Values are capped at 50 mₑ. A heavier mass is only rough, and the interpolation's noise can make it far too light.", "In reality an actinide's 5f bands are much changed by spin–orbit coupling and by correlation, which are left out, so the figures for any edge that is made of them are only a rough guide.", "Coordinates of k are in the reciprocal axes of the conventional cell.", "The remaining notes are on the crystal's structure and ground state.", "A partly filled 5f shell has several states in r²SCAN, and a calculation can end in one that is up to 0.1 eV per atom above the lowest, with another gap and another ranking of the magnetic orders.", "r²SCAN puts the filled 5f levels of plutonium too high and the empty ones too low, so the real gap may be much wider than r²SCAN's, as it was by 1.5 to 2 eV in our tests of three dioxides.", "With spin–orbit coupling a gap in r²SCAN is usually too narrow, so it needn't be nearer the real one than the gap without.", "r²SCAN can choose the wrong magnetic order, or give one to a crystal that really has none."], "caution": "Some of these results are doubtful; see the notes after them.", "structure": {"cell": {"a": 9.184, "b": 5.866, "c": 8.038, "beta": 92.65}, "sites": [["Tl", "2a", 0, 0, 0], ["Pu", "2c", 0, 0, 0.5], ["V", "4i", 0.3672, 0, 0.7136], ["O", "4i", 0.2258, 0, 0.5633], ["O", "4i", 0.3073, 0, 0.899], ["O", "8j", 0.0285, 0.2521, 0.3133]], "relaxed_in": "r²SCAN", "starting_structure": "a calculated one from the Alexandria database"}, "values": {"electron_mass_mₑ": "over 50", "electron_masses_by_direction_mₑ": {"along a": "over 50", "along b": "over 50", "normal to the ab plane": "over 50"}, "electron_density_of_states_mass_mₑ": 22, "effective_density_of_conduction_states_at_300_K_per_cm3": 2.7e+21, "conduction_bottom_at": "zone-boundary point k = (1, 0, 0)", "distance_to_the_next_conduction_band_of_its_spin_eV": 0.06, "distance_to_the_conduction_bottom_of_the_other_spin_eV": 0.41, "hole_mass_mₑ": 3.4, "hole_masses_by_direction_mₑ": {"along b": 1.5, "at 4° from a": 7.4, "at 4° from the normal to the ab plane": 18}, "hole_density_of_states_mass_mₑ": 4.0, "effective_density_of_valence_states_at_300_K_per_cm3": 2e+20, "valence_top_at": "Γ", "distance_to_the_next_valence_band_of_its_spin_eV": 0.07, "distance_to_the_valence_top_of_the_other_spin_eV": 0.59}, "ground_state": {"method": "r²SCAN", "program": "dft", "energy_above_hull_meV_per_atom": 43, "magnetic_order": "ferromagnetic", "kind_of_order_is_decided_in_this_method": false}, "notes_on_the_results": {"notes": ["Electrons, whose edge lies at the zone-boundary point k = (1, 0, 0): 180 mₑ along a, 320 along b and 6400 normal to the ab plane, with a harmonic mean of 340. Their density-of-states mass, that of one band with both spins which would hold as many carriers as all their valleys do, is 22.4 mₑ. At the edge's own wavevector, the next band of its spin lies 0.67 eV higher. Among the states within 0.1 eV of the edge, that vertical distance falls to about 0.06 eV. The other spin's edge lies about 0.41 eV higher.", "HSE06 puts the conduction bottom at Γ, so the electrons' masses may differ from these.", "HSE06 puts the valence top at zone-boundary point k = (0.5, 0.5, −0.5), so the holes' masses may differ from these.", "The gap of these bands, 1.23 eV, is well under HSE06's, 2.57, so their edges may be other states than the real ones, or have other shapes.", "The remaining notes are on the crystal's structure and ground state.", "The ground state's moments on plutonium are the spins alone, without the orbital moments that spin–orbit coupling brings. The real moments on plutonium, and their order, may be quite different, or they may vanish.", "The magnetic order is undecided, since the lowest states are too close to rank with confidence."], "on_the_method": {"known_error": "We have no test on magnets or on bands as narrow as its electrons' and holes', whose masses depend strongly on the functional, and whose real carriers often hop as small polarons."}}, "run_times": {"this_property": ["r²SCAN single point with band energies, 5 runs (12 atoms, 256 k-points, spin-polarised): from 57 s (bands at 72 k-points) to 2.1 min (bands at 320 k-points) on 16 vCPUs (Intel Xeon), summing to 8.3 min.", "BoltzTraP2, band interpolation and Boltzmann transport (12 atoms, 8 bands, 589 irreducible k-points): 8 s on 4 vCPUs (Intel Xeon).", "Together these used 2.2 vCPU-hours."]}}